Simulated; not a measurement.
{"formula": "YPdScSe3", "space_group": "Cmcm", "property": "refractive index and optical absorption", "method": {"name": "r²SCAN by independent particles, moved to HSE06's gap, without excitons, local fields, phonons or spin–orbit coupling", "program": "our DFT code", "known_error": "In our tests on 54 crystals with direct gaps over 1.2 eV, it missed the refractive index measured below the gap by 3% on average, while Abbe numbers were about a quarter too high, and absorption near the edge was often only half the measured."}, "notes": ["The onsets share the error of HSE06's gap. In our tests on nine compounds of Pd, Pt or Ir without moments, none an oxide, fluoride or chloride, HSE06 missed the measured gap by 0.3 eV on average, either way."], "caution": "Some of these results are doubtful; see the notes after them.", "values": {"refractive_index_at_long_wavelengths": 3.41, "electronic_permittivity": 11.7, "refractive_index_at_589_nm": 4.37, "refractive_index_at_589_nm_by_polarisation": {"along a": 4.01, "along b": 4.41, "along c": 4.67}, "birefringence_at_long_wavelengths": 0.093, "birefringence_at_589_nm": 0.657, "abbe_number": null, "onset_of_direct_absorption_at_1_per_μm_eV": 0.99, "onset_above_band_gap_eV": 0.15, "onset_of_direct_absorption_at_10_per_μm_eV": 2.03, "direct_absorption_at_589_nm_per_μm": 16, "efficiency_of_an_ideal_solar_cell_0.5_μm_thick_by_direct_absorption_percent": 24.1}, "structure": {"cell": {"a": 3.865, "b": 13.064, "c": 10.003}, "sites": [["Y", "4c", 0, 0.2356, 0.25], ["Pd", "4c", 0, 0.5293, 0.25], ["Sc", "4a", 0, 0, 0], ["Se", "4c", 0, 0.8983, 0.25], ["Se", "8f", 0, 0.3527, 0.5538]], "relaxed_in": "r²SCAN", "starting_structure": "a calculated one from the Open Quantum Materials Database"}, "ground_state": {"method": "r²SCAN", "program": "our DFT code", "energy_above_hull_meV_per_atom": 106, "magnetic_order": "none"}, "repeats": [{"of": "an absorption spectrum", "report": ["Where the record gives no value, any figure that this repeat has for it isn't a value either.", "Optical spectrum by independent particles, in VASP with r²SCAN, on the structure that r²SCAN relaxed in our DFT code, without excitons, local fields, phonons or spin–orbit coupling. It takes from our DFT code what the highest bands add to ε₁. VASP's own direct gap at our DFT code's k-point is 0.36 eV, against 0.35 in our DFT code. VASP's spectrum is moved to the first run's gaps in HSE06, which weren't repeated here. VASP's usual k-meshes left some of the spectrum's values unsettled, so they are all from a denser run.", "It gives: Kane energy of the transition across the least direct gap, 0.12 eV; photon energy at which absorption reaches 1 per μm, 1.06 eV; height of the onset of absorption above the band gap, 0.22 eV; refractive index at 589 nm, 4.36; electronic permittivity by independent particles, 11.62; long-wave birefringence by independent particles, 0.087.", "What follows moves so much on a coarser k-mesh that VASP's result doesn't count as converged, and so it is set aside: absorption coefficient at 589 nm, 13.90 per μm (13.03 per μm on the coarser); spread of the onset of absorption between polarisations, 0.57 eV (0.49 eV on the coarser); birefringence at 589 nm, 0.623 (0.630 on the coarser); limiting solar efficiency of a film 500 nm thick, 23.7% (22.9% on the coarser)."]}], "notes_on_the_results": {"notes": ["Every transition is moved up by 0.49 eV, which makes the least direct gap 0.84 eV, as in HSE06. That is also its band gap.", "The transition across r²SCAN's least direct gap, at Γ, is weak: its Kane energy 2|p|²/m is 0.12 eV, as a mean over polarisations (0.00 along a, 0.00 along b and 0.37 along c). The first transition at that point whose mean Kane energy is 1 eV or more lies 1.77 eV higher.", "Some polarisation reaches 1 per μm at 0.85 eV, and at 1.57 eV all of them do, a spread of 0.72 eV. By axis, it is first reached at 1.02 eV along a, 1.57 eV along b and 0.85 eV along c.", "Up to 8 eV, the mean ε₂, smoothed by 0.1 eV, has a peak of 15 at 2.7 eV.", "Light of 589 nm lies above the direct gap, so the index there is the real part of a complex one, which we haven't tested and which can change fast with the wavelength. The mean index rises by 0.4139 from 656 to 486 nm, for an Abbe number of 8.1, which doesn't count, since the crystal absorbs at or near those wavelengths.", "Sunlight (AM1.5G) offers 52.5 mA/cm² above the band gap of 0.84 eV, of which a film 500 nm thick on a mirror, with no reflection at its front, absorbs 47.3. With only the radiative loss of a perfect absorber with that gap, a film's efficiency would be 24.1%. That is as uncertain as the absorption near the edge.", "The shift exceeds the gap that it corrects, so the strength of the absorption near the edge is uncertain.", "The remaining notes are on the crystal's structure and ground state.", "In r²SCAN, a gap as narrow as this crystal's is often half the real one, or less."]}, "run_times": {"this_property": ["Our DFT code, HSE06 single point with band energies (12 atoms, 81 k-points, bands at 5 k-points): 46 s on 16 vCPUs (Intel Xeon).", "Our DFT code, HSE06 single point (12 atoms, 81 k-points): 19 s on 16 vCPUs (AMD EPYC).", "Our DFT code, r²SCAN single point with independent-particle optics (12 atoms, 144 k-points, 167 bands, k·p interpolation between the k-points): 3.6 min on 4 vCPUs (Intel Xeon).", "Our DFT code, r²SCAN single point with independent-particle optics (12 atoms, 144 k-points, 1 k-point for the optics, 46 empty bands): 76 s on 4 vCPUs (Intel Xeon).", "Together these used 37 vCPU-minutes."]}}